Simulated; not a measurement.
{"formula": "ScMgNb", "space_group": "P4/nmm", "property": "Bader charges", "method": {"name": "r²SCAN, with Bader's analysis of the density", "program": "our DFT code", "known_error": "In our tests on over 100 crystals, our DFT code's and VASP's mean charges of an element differed by 0.01 e in the median, and by about 0.3 e at most, in perchlorates, where our DFT code's match a calculation with all the electrons."}, "notes": ["A Bader charge is not an oxidation state: in a salt it's usually smaller, and in an alloy it also counts how the atoms share the space.", "Our own script averages the atoms' charges, and gives any maximum of the density on a bond between two like atoms of a non-metal or metalloid to those atoms.", "Electrons between the atoms, as in an electride, count as an atom's unless the density has a maximum there."], "values": {"mean_charges_e": {"Sc": 1.16, "Mg": -0.21, "Nb": -0.95}, "mean_basin_volumes_Å3": {"Sc": 14.9, "Mg": 24.3, "Nb": 25.8}}, "structure": {"origin_choice": 2, "cell": {"a": 3.427, "c": 11.072}, "sites": [["Sc", "2c", 0.25, 0.25, 0.2219], ["Mg", "2c", 0.25, 0.25, 0.5846], ["Nb", "2c", 0.25, 0.25, 0.9401]], "relaxed_in": "r²SCAN", "starting_structure": "a calculated one from the Alexandria database"}, "ground_state": {"method": "r²SCAN", "program": "our DFT code", "energy_above_hull_meV_per_atom": 26, "magnetic_order": "none"}, "run_times": {"this_property": ["Our DFT code, r²SCAN single point with Bader charges (6 atoms, 726 k-points): 20 s on 4 vCPUs (AMD EPYC)."]}}